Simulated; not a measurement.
{"material": "amorphous Al₆₂Mg₂₃Si₁₅ oxide", "family": "silicate glasses and oxynitrides", "design": {"base": "Al", "second": "Si", "second_percent": 15, "third": "Mg", "third_percent": 23, "fourth": null, "fourth_percent": 0, "nitrogen": 0}, "nominal_atomic_percent": {"Al": 25.2, "Mg": 9.35, "O": 59.35, "Si": 6.1}, "method": "One cell of this glass, which learned potentials quenched from the melt and DFT then relaxed. One cell's values scatter about the glass's. Springs kept the hot anions from pairing. So fast a quench leaves more disorder than a real glass has, and the composition may really crystallise or unmix. VASP then calculated the cells in r²SCAN+rVV10 at one k-point, without spin. A cell counts as relaxed if no force is over 0.15 eV/Å. A learned potential proposes how the ions follow a strain or a field, and directions in which it slides are pinned. That can leave one cell's modulus a fifth too high. The moduli are Voigt's averages, an upper bound. Neighbours are counted within 1.32 times the cation's usual distance to its three nearest anions, and their means are over the cations. The mean bond length averages each kind of bond's median. The formation energy is from the elements' crystals and molecules, whose runs had their own cutoff and k-meshes, with no correction. The electrons' responses are plain r²SCAN's. The spectrum is of independent electrons on a finer mesh, with the empty bands raised by HSE06's shift. Tauc's line is fitted where α is 30,000 to 200,000 per cm, and no gap is given where it ends well below the cells' lowest transitions. The index is at 633 nm, from ε∞ in a finite field, with that spectrum's dispersion.", "check_against_measurements": {"summary": "Against measurements on dense films and bulk glasses of oxides and oxynitrides, this method's mean error, and its root-mean-square error in a change, were: density 1% low and 5% (45 cases); Young's modulus 18% low and 21% (29 cases); index 1% high and 3% (34 cases); dielectric constant κ 3% low and 37% (76 cases); Tauc gap 13% low and 23% (31 cases, and 1 with no value). Over amorphous materials of all sorts, they were 1% high and 2% for 50 bond lengths, and 1% high and 13% for 53 coordination numbers. No formation energy or thermal conductivity was compared.", "properties": {"density": {"bar": "met", "least_change_taken_as_resolved": "12%"}, "Young's modulus": {"bar": "missed, with an error in a change of 21% (23% among films), against a bar of 11% and 64% for predicting no change", "least_change_taken_as_resolved": "26%"}, "refractive index": {"bar": "missed, with an error in a change of 4.1% among films, against a bar of 3.5% and 19% for predicting no change", "least_change_taken_as_resolved": "7%"}, "dielectric constant κ": {"bar": "missed, with an error in a change of 37% (45% among films), against a bar of 15% and 90% for predicting no change", "least_change_taken_as_resolved": "45%"}, "Tauc gap": {"bar": "missed, with an error in a change of 23%, against a bar of 9% and 39% for predicting no change", "least_change_taken_as_resolved": "26%"}, "mean bond length": {"bar": "missed, with an error in a change of 2.7% among films, against a bar of 2% and 22% for predicting no change", "least_change_taken_as_resolved": "4%"}, "mean coordination number": {"bar": "missed, with an error in a change of 13% (15% among films), against a bar of 10% and 69% for predicting no change", "least_change_taken_as_resolved": "17%"}}}, "atoms_in_the_cell": {"Al": 26, "Mg": 10, "O": 61, "Si": 6}, "density_g_per_cm3": 2.985, "youngs_modulus_gpa": 130.679, "mean_coordination": 4.5, "mean_bond_length_angstrom": 1.832, "formation_energy_ev_per_atom": -3.132, "bulk_modulus_gpa": 100.721, "shear_modulus_gpa": 50.897, "failures": [], "structure_from_the_learned_potential": {"cubic_cell_side_angstrom": 10.525, "positions_angstrom": {"Al": [[9.906, 2.322, 1.228], [8.833, 6.539, 9.887], [0.989, 6.6, 4.407], [8.624, 7.077, 4.757], [9.28, 2.354, 6.595], [1.177, 9.787, 8.275], [6.265, 6.451, 3.417], [10.189, 8.908, 5.84], [1.462, 5.903, 0.069], [4.915, 3.315, 9.84], [10.244, 1.66, 9.201], [0.066, 4.318, 8.795], [6.846, 1.326, 5.095], [5.047, 0.101, 3.204], [2.887, 1.054, 10.385], [2.039, 1.241, 3.063], [3.685, 9.42, 6.802], [7.946, 9.452, 4.08], [2.787, 4.362, 4.903], [3.38, 3.533, 1.735], [5.909, 6.45, 0.416], [7.9, 4.096, 4.747], [10.43, 10.112, 2.746], [2.851, 8.814, 3.591], [3.98, 1.683, 5.686], [7.937, 5.217, 7.292]], "Mg": [[8.366, 10.229, 7.376], [6.432, 8.183, 8.442], [6.629, 2.36, 7.73], [4.07, 8.888, 0.528], [2.343, 2.299, 7.751], [9.142, 5.616, 2.042], [6.498, 3.283, 2.33], [9.11, 9.475, 10.446], [3.323, 6.072, 2.364], [1.968, 6.734, 7.384]], "O": [[9.739, 0.805, 0.112], [5.994, 1.094, 2.134], [9.886, 6.589, 3.656], [2.097, 7.293, 3.219], [5.005, 3.463, 1.093], [5.617, 1.598, 6.262], [9.15, 5.332, 8.533], [6.161, 1.999, 9.576], [5.355, 6.431, 4.902], [1.526, 2.542, 4.132], [0.57, 7.425, 5.938], [0.248, 1.273, 2.402], [5.072, 8.304, 6.889], [3.177, 0.561, 6.787], [10.425, 10.022, 7.116], [8.82, 1.517, 8.155], [1.397, 5.471, 8.848], [0.261, 3.003, 7.564], [3.811, 1.096, 4.005], [3.345, 2.554, 9.489], [4.052, 6.178, 7.452], [8.401, 0.944, 5.763], [6.611, 6.138, 7.961], [4.22, 9.24, 2.543], [8.099, 2.309, 1.495], [2.741, 1.881, 1.529], [6.391, 10.299, 4.352], [8.346, 8.092, 9.25], [6.566, 10.207, 8.301], [3.465, 8.536, 5.226], [3.587, 4.291, 3.341], [6.879, 2.783, 4.182], [2.426, 4.861, 1.066], [1.658, 10.068, 3.429], [10.414, 3.193, 10.169], [1.419, 0.906, 8.976], [10.171, 3.81, 2.41], [2.231, 7.485, 0.439], [7.201, 10.421, 0.238], [3.189, 3.189, 6.135], [8.384, 10.341, 2.507], [1.057, 4.828, 4.516], [0.405, 8.857, 9.547], [7.622, 6.011, 0.547], [7.437, 7.78, 3.614], [2.444, 8.684, 7.811], [5.349, 3.829, 8.062], [5.206, 6.48, 2.031], [7.403, 5.045, 3.23], [2.849, 6.116, 5.5], [9.546, 3.247, 4.917], [8.42, 8.489, 5.922], [4.507, 0.099, 10.114], [5.478, 7.924, 10.145], [8.187, 5.669, 5.641], [9.789, 9.434, 4.221], [4.957, 5.305, 9.895], [2.303, 9.98, 0.518], [10.252, 6.136, 0.381], [7.854, 3.536, 6.722], [10.506, 8.91, 1.453]], "Si": [[1.224, 8.785, 0.417], [6.046, 0.382, 9.662], [7.483, 0.804, 1.577], [5.183, 5.409, 8.281], [4.288, 7.075, 5.913], [0.268, 3.522, 3.887]]}}, "structure_relaxed_by_dft": {"cubic_cell_side_angstrom": 10.514, "positions_angstrom": {"Al": [[9.89, 2.324, 1.222], [8.832, 6.533, 9.868], [0.994, 6.585, 4.405], [8.632, 7.073, 4.75], [9.27, 2.344, 6.576], [1.185, 9.784, 8.265], [6.267, 6.448, 3.415], [10.183, 8.907, 5.839], [1.469, 5.89, 0.07], [4.914, 3.314, 9.832], [10.224, 1.657, 9.182], [0.066, 4.31, 8.785], [6.831, 1.326, 5.081], [5.035, 0.099, 3.195], [2.878, 1.055, 10.381], [2.032, 1.231, 3.059], [3.688, 9.411, 6.796], [7.939, 9.448, 4.087], [2.79, 4.362, 4.908], [3.384, 3.524, 1.74], [5.906, 6.447, 0.415], [7.892, 4.095, 4.743], [10.405, 10.105, 2.743], [2.845, 8.802, 3.582], [3.972, 1.686, 5.687], [7.93, 5.211, 7.281]], "Mg": [[8.345, 10.213, 7.353], [6.424, 8.171, 8.427], [6.636, 2.346, 7.731], [4.055, 8.872, 0.519], [2.346, 2.306, 7.756], [9.141, 5.612, 2.031], [6.492, 3.291, 2.329], [9.087, 9.464, 10.436], [3.333, 6.058, 2.372], [1.961, 6.726, 7.383]], "O": [[9.708, 0.806, 0.104], [5.975, 1.099, 2.129], [9.884, 6.57, 3.647], [2.1, 7.277, 3.215], [5.006, 3.468, 1.094], [5.611, 1.595, 6.259], [9.14, 5.322, 8.524], [6.157, 1.994, 9.578], [5.354, 6.415, 4.896], [1.524, 2.524, 4.134], [0.555, 7.411, 5.933], [0.25, 1.273, 2.387], [5.071, 8.295, 6.881], [3.177, 0.564, 6.794], [10.423, 10.03, 7.105], [8.795, 1.511, 8.139], [1.402, 5.456, 8.839], [0.253, 2.989, 7.561], [3.802, 1.087, 4.009], [3.345, 2.552, 9.49], [4.042, 6.178, 7.45], [8.387, 0.939, 5.743], [6.607, 6.133, 7.946], [4.209, 9.228, 2.533], [8.086, 2.317, 1.491], [2.75, 1.872, 1.535], [6.378, 10.286, 4.342], [8.339, 8.086, 9.228], [6.554, 10.195, 8.29], [3.46, 8.529, 5.219], [3.592, 4.282, 3.348], [6.865, 2.789, 4.179], [2.432, 4.854, 1.073], [1.649, 10.051, 3.423], [10.398, 3.189, 10.157], [1.418, 0.912, 8.975], [10.166, 3.81, 2.402], [2.226, 7.478, 0.429], [7.183, 10.399, 0.246], [3.18, 3.19, 6.14], [8.377, 10.342, 2.514], [1.064, 4.816, 4.514], [0.4, 8.858, 9.529], [7.617, 6.007, 0.536], [7.44, 7.775, 3.608], [2.444, 8.671, 7.801], [5.352, 3.82, 8.053], [5.208, 6.476, 2.031], [7.407, 5.046, 3.223], [2.84, 6.113, 5.497], [9.533, 3.24, 4.908], [8.408, 8.494, 5.917], [4.488, 0.094, 10.096], [5.469, 7.919, 10.129], [8.184, 5.667, 5.633], [9.779, 9.417, 4.219], [4.96, 5.299, 9.887], [2.29, 9.973, 0.523], [10.248, 6.131, 0.374], [7.848, 3.53, 6.71], [10.479, 8.901, 1.453]], "Si": [[1.211, 8.775, 0.418], [6.032, 0.375, 9.656], [7.47, 0.811, 1.577], [5.179, 5.403, 8.268], [4.283, 7.068, 5.904], [0.271, 3.512, 3.881]]}}, "run_times": ["melt and quench on the learned potential PET-MAD-S 1.6 (with VASP's single points, to correct its pressure), 6 runs (96 to 103 atoms): 4,538 to 5,145 s each on 4 vCPUs (AMD EPYC).", "r²SCAN+rVV10 relaxation in VASP, 6 runs (96 to 103 atoms): 236 to 518 s each on 16 vCPUs (AMD EPYC).", "r²SCAN response to a field in VASP, 4 runs (96 to 103 atoms): 493 to 792 s each on 16 vCPUs (AMD EPYC, Intel Xeon).", "r²SCAN+rVV10 force constants in VASP, 4 runs (96 to 103 atoms): 438 to 953 s each on 16 vCPUs (AMD EPYC).", "r²SCAN+rVV10 elastic constants in VASP, 5 runs (96 to 103 atoms): 640 to 912 s each on 16 vCPUs (AMD EPYC, Intel Xeon).", "HSE06 levels in VASP, 4 runs (96 to 103 atoms): 115 to 197 s each on 16 vCPUs (AMD EPYC).", "r²SCAN optical spectrum in VASP, 4 runs (96 to 103 atoms): 392 to 685 s each on 16 vCPUs (AMD EPYC).", "r²SCAN+rVV10 elastic constants in VASP, with no result: 782 s on 16 vCPUs (AMD EPYC)."]}